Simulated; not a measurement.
{"property": "migration barrier of a dopant or an impurity", "host": "WSe2", "host_structure": "bulk 2H", "guest": "Cu", "defect": "interstitial Cu", "charge": 1, "unpaired_electrons": 0, "choice_of_charge": "A rough first look in r²SCAN tried the charges +2, +1 and 0, and set aside +2, for which it had no lowest form that held its carriers. This one was taken as the lowest of the rest over part of the gap. It needn't be the stable one at a given Fermi level.", "definition": "The highest point of the lowest path that was found on which the guest can travel without end in at least one direction, counted from the defect's lowest form (a form is a relaxed local minimum), at a fixed charge and spin. As for diffusion in equilibrium, the path needn't pass through that form, though a guest that starts there has to get out of it first. The guest may take a host atom's site while that atom stays beside it (within 3.3 Å for the lowest form, unless the path has a lower one, and about 4.7 Å on the way, or 0.3 Å more in the larger cell). It leaves out the energy to form the defect, and any trapping at others.", "method": "Plane-wave PAW DFT in our DFT code, on the host's measured lattice (Schutte et al., 1987, doi:10.1016/0022-4596(87)90057-0), with the supercell fixed and all atoms free, but for one far atom in each layer, whose two coordinates along the layer were fixed to keep the layers in register. Forms were relaxed from many starts and joined by climbing-image elastic bands, in r²SCAN at 420 eV, in 72 sites with one mean-value k-point. The search then went on from its low forms and hops in 192 sites with one mean-value k-point. In all it took 66 relaxations and 18 bands in r²SCAN. r²SCAN's barrier is from single points on the deciding structures, at 520 eV with 2×2×2 k-points. HSE06's adds to each of those the change from r²SCAN to HSE06 in the 72-site cell, where both relaxed the forms and the bands. HSE06 had no search of its own. The barrier has no spin polarisation. Single points at 420 eV, with the searches' k-points, then tested the lowest form and the highest saddle against r²SCAN's triplet and, if that lay under 2.5 eV above, against a start with opposite spins. Warnings about magnetism can come from those. A charged cell has a uniform background, and no correction, which would nearly cancel in a barrier. There is no zero-point, thermal, spin–orbit or added dispersion term.", "known_errors": "Against measured barriers of interstitials, r²SCAN missed 13 in covalent semiconductors, mostly silicon, by 0.11 eV on average (at worst 0.75 too low); 5 of H, Li and He in TiO₂, SnO₂ and In₂O₃ by 0.42 eV on average (at worst 1.15 too low); and 10 loosely measured ones, most in nitrides, by 0.43 eV on average (at worst 1.15 too low). HSE06 did about as well. None was of a halogen or in HfO₂, ZrO₂ or Al₂O₃, and a measured barrier can include trapping or be along a harder direction. The search can miss a lower form or path. A second one, with other random starts and twice the effort, moved 3 of 97 barriers by over 0.1 eV. VASP, on the same structures, came within 0.02 eV of 18 r²SCAN barriers of closed-shell defects in hosts with a gap, on average, and 0.11 at worst.", "migration_barrier_eV": {"r2SCAN": 0.52, "HSE06": 0.43}, "r2SCAN_barrier_is_for_travel": "within the (0 0 1) plane", "directions": {"about": "These are r²SCAN's as relaxed, and those by extent count from form A. Directions and planes are in the conventional cell, and stand for their equivalents, which together may span more dimensions than one path does. All but the lowest had a lighter search, and so are upper bounds.", "r2SCAN_barriers_by_extent_of_travel_eV": {"within the (0 0 1) plane": 0.52}}, "path": {"about": "Structures and energies here are r²SCAN's as relaxed, before the final single points, and energies count from form A. A letter stands for all of a form's copies by symmetry, and a hop may be taken either way. Up to five of the lowest forms are listed, with those on the path. Other atoms than those named may lie well off their sites.", "forms": {"A": {"r2SCAN_energy_eV": 0.0, "is": "Cu between the sites. Nearest to the guest are 4 Se at 2.23 to 2.32 Å and 1 W at 2.74 Å."}, "B": {"r2SCAN_energy_eV": 0.24, "is": "Cu between the sites. Nearest to the guest are 6 Se at 2.50 to 2.51 Å."}}, "hops": [{"hop": 1, "between": ["A", "B"], "largest_moves": "Cu by 1.9 Å", "r2SCAN_energies_along_it_eV": [0.0, 0.25, 0.52, 0.35, 0.24], "is_the_highest": true}], "a_sequence_of_hops_that_repeats": [1, 1], "at_the_highest_saddle": "Nearest to the guest are 3 Se at 2.22 to 2.28 Å."}, "r2SCAN_as_relaxed_by_sites_in_the_supercell_eV": {"72": 0.54, "192": 0.52, "72, for the larger cell's form and saddle": 0.54}, "structures": {"about": "The cells are the host's measured ones. The atoms are those within 4.5 Å of the guest, in Å from it, as r²SCAN relaxed them. The saddle needn't lie beside the lowest form.", "space_group": "P6_3/mmc (194)", "conventional_cell_ang": [[3.282, 0.0, 0.0], [-1.641, 2.842, 0.0], [0.0, 0.0, 12.96]], "supercell_ang": [[13.128, 0.0, 0.0], [-6.564, 11.369, 0.0], [0.0, 0.0, 25.92]], "lowest_form": ["Cu 0.00 0.00 0.00", "Se 0.00 0.00 2.23", "Se -1.76 -1.02 -1.12", "Se 0.00 2.03 -1.12", "Se 1.76 -1.01 -1.12", "W 0.00 0.00 -2.74", "Se -1.64 2.84 2.10", "Se -3.28 0.00 2.10", "Se 1.64 2.84 2.10", "Se -1.64 -2.84 2.10", "Se 3.28 0.00 2.10", "Se 1.65 -2.84 2.09", "Se -3.29 1.90 -1.12", "Se 0.00 -3.80 -1.12", "Se 3.30 1.90 -1.12", "W 0.00 1.94 3.79", "W -1.68 -0.97 3.79", "W 1.68 -0.97 3.79", "W -1.67 2.85 -2.80", "W -3.30 0.02 -2.80", "W -1.63 -2.87 -2.80", "W 1.64 -2.87 -2.80", "W 1.67 2.85 -2.80", "W 3.31 0.02 -2.80"], "highest_saddle": ["Cu 0.00 0.00 0.00", "Se 0.00 -1.03 -1.97", "Se -1.73 0.01 1.49", "Se 1.73 0.01 1.49", "Se -1.63 1.82 -1.82", "Se 1.63 1.82 -1.82", "Se 0.00 2.80 1.45", "Se 0.00 -2.87 1.43", "W 0.00 -0.97 3.11", "Se -3.27 -1.00 -1.82", "Se 3.27 -1.00 -1.82", "W -1.67 -0.05 -3.53", "W 1.68 -0.05 -3.53", "W -1.65 1.90 3.13", "W 1.65 1.90 3.13", "W 0.00 2.78 -3.48"]}, "warnings_in_any_run_including_those_set_aside": {"cutoff_below_recommended": "The cutoff of 420 eV is below the recommended 500 eV.", "lost_moment": "An atom or the cell lost its initial magnetic moment.", "neb_end_point": "The last end point is at least 0.230 eV higher than another geometry on the same side of the energy maximum, so the barrier from this end point is underestimated.", "no_starting_moments": "The calculation may have missed a lower-energy magnetic state."}, "run_times": ["a first look at one charge, with several r²SCAN relaxations side by side, in our DFT code (73 atoms): 660 s on 16 vCPUs (AMD EPYC).", "a stretch of the search, which is many r²SCAN relaxations and elastic bands, in our DFT code (73 atoms): 2,376 s on 16 vCPUs (AMD EPYC).", "r²SCAN single point, in our DFT code, 2 runs (73 atoms): 35 to 38 s each on 16 vCPUs (AMD EPYC).", "a stretch of the search, which is many r²SCAN relaxations and elastic bands, in our DFT code (193 atoms): 4,377 s on 32 vCPUs (AMD EPYC).", "r²SCAN single point, at the higher cutoff and on the finer mesh, in our DFT code, 2 runs (193 atoms): 626 to 823 s each on 16 vCPUs (AMD EPYC).", "relaxations in r²SCAN and then in HSE06, in our DFT code (73 atoms): 163 s on 16 vCPUs (AMD EPYC).", "elastic bands in r²SCAN and then in HSE06, with their ends' relaxations, in our DFT code (73 atoms): 598 s on 16 vCPUs (AMD EPYC).", "HSE06 single point, in our DFT code (73 atoms): 135 s on 16 vCPUs (AMD EPYC).", "r²SCAN single points that test a closed shell against spin-polarised states, in our DFT code (193 atoms): 767 s on 32 vCPUs (AMD EPYC).", "r²SCAN and HSE06 single points that test a closed shell against spin-polarised states, in our DFT code, 2 runs (73 atoms): 745 to 798 s each on 16 vCPUs (AMD EPYC)."]}